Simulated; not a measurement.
{"formula": "SrAgSeF", "space_group": "P4/nmm", "property": "refractive index and optical absorption", "method": {"name": "r²SCAN by independent particles, moved to HSE06's gap, without excitons, local fields, phonons or spin–orbit coupling", "program": "dft", "known_error": "In our tests on 54 crystals with direct gaps over 1.2 eV, it missed the refractive index measured below the gap by 3% on average, while Abbe numbers were about a quarter too high, and absorption near the edge was often only half the measured."}, "notes": ["The onsets share the error of HSE06's gap. In our tests on 80 compounds of Cu or Ag, HSE06 missed the measured gap by 0.35 eV on average, and was usually too narrow.", "The remaining notes are on the crystal's structure and ground state.", "r²SCAN puts Cu's and Ag's filled d levels too high, so such a compound's gap is typically 0.6 to 1.1 eV too narrow, and can close."], "caution": "Some of these results are doubtful; see the notes after them.", "structure": {"origin_choice": 2, "cell": {"a": 4.159, "c": 9.329}, "sites": [["Ag", "2a", 0.75, 0.25, 0], ["Sr", "2c", 0.25, 0.25, 0.3523], ["Se", "2c", 0.25, 0.25, 0.8025], ["F", "2b", 0.75, 0.25, 0.5]], "relaxed_in": "r²SCAN", "starting_structure": "a calculated one, made by putting other elements into a structure from the Materials Project or the Crystallography Open Database and relaxing it with the learned potential PET-OMat"}, "values": {"refractive_index_at_long_wavelengths": 2.3, "electronic_permittivity": 5.28, "refractive_index_at_589_nm": 2.55, "refractive_index_at_589_nm_by_polarisation": {"across c": 2.61, "along c": 2.43}, "birefringence_at_long_wavelengths": 0.012, "birefringence_at_589_nm": 0.176, "abbe_number": null, "onset_of_direct_absorption_at_1_per_μm_eV": 2.09, "onset_above_band_gap_eV": 0.03, "onset_of_direct_absorption_at_10_per_μm_eV": 3.63, "direct_absorption_at_589_nm_per_μm": 1.3, "efficiency_of_an_ideal_solar_cell_0.5_μm_thick_by_direct_absorption_percent": 20.0}, "ground_state": {"method": "r²SCAN", "program": "dft", "energy_above_hull_meV_per_atom": 0, "magnetic_order": "none"}, "notes_on_the_results": {"notes": ["Every transition is moved up by 0.51 eV, which makes the least direct gap 2.06 eV, as in HSE06. That is also its band gap.", "The transition across r²SCAN's least direct gap, at Γ, is allowed: its Kane energy 2|p|²/m is 2.38 eV, as a mean over polarisations (3.6 across c and 0.00 along c). That is summed over the 2 transitions within about 0.03 eV of the lowest.", "Some polarisation reaches 1 per μm at 2.08 eV, and at 3.08 eV all of them do, a spread of 1.01 eV. By axis, it is first reached at 2.08 eV across c and 3.08 eV along c.", "Up to 9 eV, the mean ε₂, smoothed, has peaks of 8.8 at 5.6 eV, 8.3 at 6.3 eV and 6.7 at 7.7 eV.", "Light of 589 nm lies above the direct gap, so the index there is the real part of a complex one, which we haven't tested and which can change fast with the wavelength. The mean index rises by 0.0981 from 656 to 486 nm, for an Abbe number of 15.8, which doesn't count, since the crystal absorbs at or near those wavelengths.", "Sunlight (AM1.5G) offers 13.3 mA/cm² above the band gap of 2.06 eV, of which a film 500 nm thick on a mirror, with no reflection at its front, absorbs 12.3. With only the radiative loss of a perfect absorber with that gap, a film's efficiency would be 20.0%.", "Spin–orbit coupling, which is left out, narrows the band gap by 0.08 eV, and may move the onsets by as much."]}, "run_times": {"this_property": ["HSE06 single point (8 atoms, 64 k-points): 20 s on 16 vCPUs (Intel Xeon).", "r²SCAN single point with independent-particle optics, 2 runs (8 atoms, 100 k-points): 8 s (1 k-point for the optics, 24 empty bands) and 91 s (42 empty bands) on 4 vCPUs (AMD EPYC).", "Together these used 12 vCPU-minutes."]}}